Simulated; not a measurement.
{"formula": "V4MoMn3", "space_group": "P4/mmm", "property": "magnetic ground state among collinear orders", "method": {"name": "r²SCAN", "program": "dft", "known_error": "On metals of V to Ni other than oxides and halides in our tests, it told rightly whether a magnet has a net moment or is an antiferromagnet in 82 of 96, made strong magnets' net moments 14% too large on average, and gave moments to 13 of 22 that have no magnetic order. Its competing phases and elements may have used any of our builds. Put on one zero, their energies agreed within 0.13 meV per atom in nine of ten, but about one magnetic run in fifty ended in another state."}, "notes": ["The moments are spins alone, and a site's is that within a sphere whose radius is about 0.4 of its atom's shortest bond.", "A label such as V1 counts that element's sites, in the structure's order.", "Plain r²SCAN's moments in the antiferromagnetic metals that we tested were about right where the measured ones are large, but 1 to 2 μB too high where those are about 2 μB or less. Plain r²SCAN also gives moments, small or large, to many metals that have no magnetic order.", "r²SCAN's large moments on V made several metals' volumes over 5% too large in our tests."], "caution": "Some of these results are doubtful; see the notes after them.", "structure": {"cell": {"a": 3.01, "c": 11.96}, "sites": [["V", "2g", 0, 0, 0.1271], ["V", "2g", 0, 0, 0.3758], ["Mo", "1c", 0.5, 0.5, 0], ["Mn", "1d", 0.5, 0.5, 0.5], ["Mn", "2h", 0.5, 0.5, 0.2549]], "relaxed_in": "r²SCAN", "starting_structure": "a calculated one from the Alexandria database"}, "values": {"magnetic_order": "antiferromagnetic", "kind_of_order_is_decided_in_this_method": true, "net_moment_μB_per_formula_unit": 0.0, "site_moments_μB": {"V1": [1.25, -1.25], "V2": [2.0, -2.0], "Mn1": [2.76, -2.76], "Mn2": [2.73, -2.73]}, "list_of_orders": [{"order": "the ground state's order (spins opposed in all of the Mn2–V2 pairs at 2.58 Å, none of the Mn1–Mn2 pairs at 2.93 Å, none of the V1–V1 pairs at 3.02 Å and all at 3.04 Å)", "energy_meV_per_magnetic_atom": -9.3}, {"order": "Mn opposed to V (spins opposed in all of the Mn2–V2 pairs at 2.58 Å, none of the Mn1–Mn2 pairs at 2.93 Å, none of the V1–V1 pairs at 3.02 Å and none at 3.04 Å)", "energy_meV_per_magnetic_atom": 0}, {"order": "spins opposed in all of the Mn2–V2 pairs at 2.58 Å, half of the Mn1–Mn2 pairs at 2.93 Å, none of the V1–V1 pairs at 3.02 Å and all at 3.04 Å (1.1 to 1.9 μB on only 3/4 of the V)", "energy_meV_per_magnetic_atom": 98}]}, "ground_state": {"method": "r²SCAN", "program": "dft", "energy_above_hull_meV_per_atom": 19}, "notes_on_the_results": {"notes": ["By their coarse meshes of k-points, the list's energies can be several meV off.", "Spins are opposed in all of the Mn2–V2 pairs at 2.57 Å and in all of the Mn1–V2 pairs at 2.60 Å. The spins form alternating (001) layers, 1.4 to 3.0 Å apart.", "This is the lowest state found from 56 collinear starts. The list's distances and energies, per V or Mn atom, are from rougher runs with fewer k-points, on the structure relaxed from parallel spins. With the two compared states relaxed and with the full k-points, this state lies 11.0 meV per V or Mn atom below the state that parallel spins led to. Some spins of a parallel start turned over by themselves, so there is no relaxed parallel state to compare with. The list leaves out the state without moments, which lies at +205."]}}